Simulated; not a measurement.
{"material": "amorphous SiO₂/largely crystalline HfO₂ with an oxide layer of 50% P and 50% V, at 10.9×10¹⁴ cations/cm²", "family": "thinner and thicker dipole layers between amorphous silica and largely crystalline hafnia", "design": {"dopant": "P", "codopant": "V", "share": 50, "cations": 12}, "added_cations_1e14_per_cm2": {"P": 5.44, "V": 5.44}, "method": "Learned potentials made this structure. NEP89 quenched the two films, and PET-MAD relaxed them, and then, with every mass set to 25 u, melted the middle of the stack at 5000 K, held it at 3200 K for 4.5 ps, cooled it to 1400 K in 9 ps and then to 100 K, and relaxed it. r²SCAN at 500 eV (PAW, Γ point, dipole correction) then relaxed it for up to 12 steps, towards 0.12 eV/Å. Atoms tagged 0 stayed where the potentials put them, and those tagged 2 moved as one body. The undoped stacks' and crystalline oxides' values were calculated beforehand in the DFT code, with the same PAW files. A threshold shift is the vacuum step of a blank, which is the same stack with a layer of HfO₂, less this stack's. In trials with P alone, at eight cations a cell, no chain of bonds joined the silica to the hafnia in 3 of 16 cells. The shift of such a cell is that of two separate faces with the oxide between them, and not of a bonded gate stack. The blank's layer has as many cations as this one. What HSE06 adds to the blank is taken from a blank with eight. No cell was tested for whether bonds still join the silica to the hafnia.", "check_against_measurements": "At this dose the method failed its check. With La, Al and Y, mean shifts from the blank were 0.37 V off, where predicting no shift gives 0.29, though the three came out in the measured order. From the stack with no layer, which wasn't the check's zero, they were 0.20 V off. The measured values were interpolated or scaled from other doses, and the other elements and quantities are unchecked at this one. No measured shift was compared for P. No measured shift was compared for V.", "limits": "There is no silicon channel, gate metal or fixed charge, and the layer was put at the interface by hand. The potentials have no explicit long-range electrostatics. PET-MAD's energies favour large dipoles more than r²SCAN's do, so it probably exaggerates differences between layers. The slab's free faces can set its gap. The melt's height is fixed by an assumed volume for each oxide, which the added thickness mostly repeats.", "note": "This is one small glass. Its step scatters from glass to glass by 0.6 to 1.2 V, depending on the layer, so only the mean of many is a prediction. A state's shares are as the DFT code divides it among the atoms, and another division would give other shares.", "zero_of_the_shifts": "The blank only adds HfO₂ to HfO₂, which should shift nothing, yet its vacuum step lies 0.41 ± 0.05 V from that of the stack with no layer, for an unknown cause. So the zero of these shifts is unsure by about that much, and those from the blank were mostly more negative than the measured ones.", "r2SCAN": {"vacuum_step_hafnia_less_silica_eV": -1.106, "slab_gap_eV": 2.583, "highest_filled_state_shares": {"O": 0.96, "Si": 0.0, "Hf": 0.04, "V": 0.0, "P": 0.0}, "lowest_empty_state_shares": {"O": 0.28, "Si": 0.0, "Hf": 0.0, "V": 0.71, "P": 0.01}, "threshold_shift_V": -0.754, "largest_force_left_eV_per_angstrom": 0.117, "dopants": {"P": {"effective_coordination_number": 3.93, "oxygen_bond_angstrom": 1.536, "share_of_its_oxygens_on_Si": 0.13, "share_of_its_oxygens_on_Hf": 0.61}, "V": {"effective_coordination_number": 3.63, "oxygen_bond_angstrom": 1.696, "share_of_its_oxygens_on_Si": 0.05, "share_of_its_oxygens_on_Hf": 0.48}}, "Si_O_Si_bridges": 46, "oxygens_on_one_Si": 4, "O_O_bonds": 0}, "structure_from_the_learned_potentials": {"cell_angstrom": [10.5, 10.5, 32.0], "elements": "O Si O O O O Si O O O Si O O Si O O Si Si Si O O Si O O O Si Si O Si O O O Si O O Si Si O O Si O Si O Si O O O O Si Si O O Si O O Si O O Si O O O O O O O Si O O O Si O O O Hf O O O O O Hf O O Hf O O Hf O O O Hf O O O Hf O O O Hf O Hf O O O O O O O O O O O Hf O O Hf Hf Hf O O Hf O O Hf Hf Hf Hf Hf Hf Hf O O O Hf Hf Hf O O O O O O Hf O V O O V O O O O O O O O V O O P O O O O P O V O P O V P O O O O O O O O O V O P O P", "tags": "010010001011001101110100101100110100100110001000000100100001011101101111112212221112112212212112212111222112122222112122222121222111111121111212111111111111111111111111111111111111111111", "positions_angstrom": [[7.891, 5.193, 6.37], [9.323, 1.401, 10.533], [6.822, 0.282, 8.1], [1.609, 0.13, 8.05], [1.924, 1.577, 10.304], [0.536, 1.276, 5.929], [8.693, 3.921, 7.034], [8.406, 7.182, 8.071], [3.376, 9.034, 11.787], [0.491, 7.145, 7.964], [8.482, 5.067, 9.961], [7.879, 1.791, 9.91], [2.058, 3.404, 5.42], [9.74, 7.282, 9.01], [9.685, 6.141, 10.108], [6.759, 8.478, 9.875], [4.563, 2.6, 8.309], [2.194, 7.953, 11.454], [2.113, 4.965, 11.343], [7.034, 5.74, 9.887], [5.439, 8.671, 7.803], [9.685, 9.0, 11.407], [3.94, 5.146, 5.281], [1.858, 6.798, 5.691], [2.514, 5.172, 9.769], [4.308, 0.776, 5.98], [6.184, 7.018, 10.386], [0.694, 8.529, 11.817], [6.03, 9.64, 8.954], [7.02, 7.79, 5.897], [5.898, 9.71, 12.421], [3.97, 1.119, 11.94], [7.302, 1.797, 8.366], [9.632, 8.661, 9.814], [4.41, 7.724, 5.536], [0.564, 7.515, 6.367], [6.865, 8.423, 12.778], [9.622, 7.086, 5.739], [4.414, 2.258, 5.231], [3.215, 2.243, 11.05], [9.378, 0.074, 11.408], [1.221, 1.483, 8.853], [6.127, 2.892, 8.406], [3.434, 6.524, 6.017], [4.597, 8.978, 16.047], [3.928, 3.719, 7.354], [5.436, 10.142, 5.623], [4.317, 1.161, 7.572], [8.194, 6.815, 6.491], [3.628, 3.622, 5.765], [8.135, 2.38, 7.082], [2.402, 6.413, 12.027], [0.884, 2.815, 6.349], [3.536, 6.479, 7.627], [10.156, 1.364, 9.157], [1.424, 10.497, 6.428], [8.848, 4.271, 8.595], [2.868, 0.084, 5.692], [5.616, 8.594, 6.186], [10.0, 2.402, 11.612], [0.703, 9.109, 6.11], [6.265, 7.131, 12.004], [2.865, 3.607, 11.87], [4.971, 10.283, 9.993], [10.112, 3.799, 6.261], [4.116, 2.711, 9.818], [3.245, 6.534, 9.216], [1.507, 2.741, 7.866], [4.688, 6.714, 9.924], [8.468, 8.472, 12.382], [4.551, 10.134, 11.577], [2.335, 7.756, 9.818], [2.019, 0.739, 18.047], [1.019, 1.016, 20.765], [10.091, 0.704, 25.239], [8.344, 10.088, 24.952], [9.528, 10.417, 19.162], [6.592, 9.766, 26.764], [8.342, 7.364, 24.76], [8.339, 2.114, 24.753], [0.412, 9.774, 17.826], [6.494, 6.078, 23.05], [9.669, 8.478, 22.114], [4.84, 8.618, 26.341], [10.158, 6.176, 23.089], [1.362, 9.656, 22.274], [1.34, 8.62, 26.345], [1.34, 4.842, 24.955], [4.133, 7.845, 18.888], [4.84, 10.089, 24.95], [8.34, 3.365, 26.339], [6.728, 1.451, 23.074], [8.341, 4.839, 24.953], [2.021, 3.239, 21.416], [8.174, 7.108, 22.582], [3.092, 2.073, 26.709], [3.095, 7.324, 26.717], [0.207, 10.184, 14.041], [6.591, 5.953, 25.244], [10.393, 2.507, 18.742], [8.584, 1.914, 19.027], [4.677, 7.898, 21.841], [4.838, 4.841, 24.954], [6.587, 7.325, 26.712], [6.59, 2.073, 26.707], [1.038, 6.947, 20.806], [3.339, 2.51, 16.464], [4.837, 7.366, 24.757], [2.67, 6.03, 22.868], [4.838, 2.115, 24.753], [10.087, 2.072, 26.712], [1.34, 10.09, 24.952], [3.09, 0.704, 25.238], [1.337, 7.368, 24.763], [8.096, 4.099, 21.805], [8.53, 2.387, 22.726], [8.342, 8.618, 26.343], [1.01, 4.828, 22.01], [3.089, 9.766, 26.765], [1.337, 2.117, 24.755], [4.839, 3.365, 26.339], [10.092, 9.764, 26.768], [10.088, 7.322, 26.721], [1.095, 7.844, 22.701], [10.09, 5.955, 25.247], [1.354, 1.75, 22.628], [1.339, 3.368, 26.341], [6.592, 0.702, 25.237], [3.089, 5.956, 25.246], [10.037, 10.248, 21.201], [1.932, 9.399, 16.378], [3.172, 1.142, 23.141], [9.998, 0.813, 23.093], [1.717, 2.223, 19.347], [4.691, 5.754, 21.928], [4.898, 1.847, 22.372], [6.59, 4.514, 26.767], [8.825, 1.426, 21.015], [3.038, 0.225, 14.525], [10.356, 0.929, 16.455], [4.901, 3.801, 22.148], [10.09, 4.513, 26.769], [3.503, 0.461, 16.537], [3.088, 4.514, 26.769], [5.163, 1.71, 19.138], [3.934, 5.457, 17.739], [10.202, 4.694, 20.498], [4.388, 3.823, 16.864], [7.544, 1.604, 17.272], [8.129, 3.981, 19.334], [5.375, 3.162, 18.155], [6.981, 9.778, 16.73], [1.618, 8.92, 19.377], [0.539, 4.616, 11.587], [8.562, 4.299, 11.385], [6.747, 8.161, 14.405], [6.109, 8.401, 16.043], [5.532, 1.099, 15.729], [6.313, 7.244, 17.315], [6.921, 0.76, 16.163], [1.822, 6.484, 18.485], [10.461, 3.357, 22.902], [10.222, 7.737, 18.594], [3.223, 5.478, 20.305], [9.836, 3.835, 12.214], [5.141, 10.349, 21.625], [5.629, 7.378, 19.041], [2.189, 4.03, 18.576], [2.87, 5.353, 18.849], [5.675, 6.05, 20.11], [1.836, 9.525, 14.612], [8.658, 4.771, 20.521], [8.306, 6.259, 20.699], [6.298, 8.716, 20.066], [3.895, 1.916, 20.259], [6.996, 8.779, 22.395], [9.616, 9.098, 16.242], [4.784, 0.383, 18.158], [7.93, 0.686, 14.97], [2.266, 8.129, 13.994], [5.256, 4.251, 15.63], [9.602, 10.5, 15.33], [6.587, 1.578, 19.966], [5.719, 8.969, 21.534], [9.697, 3.91, 13.652], [1.003, 7.518, 19.363]]}, "structure_after_r2SCAN": {"cell_angstrom": [10.5, 10.5, 32.0], "elements": "O Si O O O O Si O O O Si O O Si O O Si Si Si O O Si O O O Si Si O Si O O O Si O O Si Si O O Si O Si O Si O O O O Si Si O O Si O O Si O O Si O O O O O O O Si O O O Si O O O Hf O O O O O Hf O O Hf O O Hf O O O Hf O O O Hf O O O Hf O Hf O O O O O O O O O O O Hf O O Hf Hf Hf O O Hf O O Hf Hf Hf Hf Hf Hf Hf O O O Hf Hf Hf O O O O O O Hf O V O O V O O O O O O O O V O O P O O O O P O V O P O V P O O O O O O O O O V O P O P", "tags": "010010001011001101110100101100110100100110001000000100100001011101101111112212221112112212212112212111222112122222112122222121222111111121111212111111111111111111111111111111111111111111", "positions_angstrom": [[7.891, 5.193, 6.37], [9.339, 1.415, 10.498], [6.822, 0.282, 8.1], [1.609, 0.13, 8.05], [1.928, 1.594, 10.299], [0.536, 1.276, 5.929], [8.693, 3.921, 7.034], [8.406, 7.182, 8.071], [3.403, 9.076, 11.773], [0.491, 7.145, 7.964], [8.493, 5.072, 9.968], [7.882, 1.801, 9.909], [2.058, 3.404, 5.42], [9.74, 7.282, 9.01], [9.708, 6.132, 10.1], [6.761, 8.488, 9.879], [4.563, 2.6, 8.309], [2.217, 8.004, 11.448], [2.11, 5.018, 11.387], [7.054, 5.763, 9.933], [5.439, 8.671, 7.803], [9.711, 9.03, 11.398], [3.94, 5.146, 5.281], [1.858, 6.798, 5.691], [2.482, 5.217, 9.804], [4.308, 0.776, 5.98], [6.184, 7.037, 10.418], [0.72, 8.572, 11.825], [6.03, 9.64, 8.954], [7.02, 7.79, 5.897], [5.929, 9.773, 12.384], [3.987, 1.161, 11.912], [7.302, 1.797, 8.366], [9.65, 8.663, 9.814], [4.41, 7.724, 5.536], [0.564, 7.515, 6.367], [6.889, 8.49, 12.776], [9.622, 7.086, 5.739], [4.414, 2.258, 5.231], [3.209, 2.281, 11.043], [9.421, 0.11, 11.401], [1.221, 1.483, 8.853], [6.127, 2.892, 8.406], [3.434, 6.524, 6.017], [4.799, 9.391, 16.062], [3.928, 3.719, 7.354], [5.436, 10.142, 5.623], [4.317, 1.161, 7.572], [8.194, 6.815, 6.491], [3.628, 3.622, 5.765], [8.135, 2.38, 7.082], [2.418, 6.476, 12.06], [0.884, 2.815, 6.349], [3.536, 6.479, 7.627], [10.149, 1.341, 9.114], [1.424, 10.497, 6.428], [8.848, 4.271, 8.595], [2.868, 0.084, 5.692], [5.616, 8.594, 6.186], [10.086, 2.467, 11.478], [0.703, 9.109, 6.11], [6.258, 7.186, 12.036], [2.849, 3.638, 11.875], [4.968, 10.303, 9.97], [10.112, 3.799, 6.261], [4.103, 2.754, 9.81], [3.25, 6.551, 9.22], [1.507, 2.741, 7.866], [4.695, 6.71, 9.937], [8.482, 8.509, 12.347], [4.572, 10.18, 11.56], [2.357, 7.79, 9.816], [2.19, 1.31, 18.012], [1.136, 1.619, 20.752], [10.165, 1.353, 25.204], [8.417, 10.737, 24.917], [9.707, 11.012, 19.12], [6.665, 10.415, 26.729], [8.416, 8.013, 24.725], [8.413, 2.764, 24.718], [0.594, 10.354, 17.796], [6.585, 6.698, 23.015], [9.76, 9.074, 22.047], [4.914, 9.268, 26.306], [10.239, 6.792, 23.052], [1.44, 10.246, 22.225], [1.414, 9.269, 26.31], [1.414, 5.491, 24.92], [4.288, 8.331, 18.815], [4.914, 10.738, 24.915], [8.414, 4.014, 26.304], [6.805, 2.074, 23.028], [8.415, 5.488, 24.918], [2.117, 3.861, 21.386], [8.266, 7.716, 22.534], [3.166, 2.722, 26.674], [3.169, 7.973, 26.682], [0.482, 10.626, 13.97], [6.664, 6.602, 25.209], [10.547, 3.086, 18.674], [8.739, 2.503, 18.968], [4.77, 8.506, 21.782], [4.912, 5.49, 24.918], [6.661, 7.974, 26.677], [6.664, 2.722, 26.672], [1.177, 7.53, 20.753], [3.508, 2.989, 16.307], [4.911, 8.015, 24.722], [2.764, 6.645, 22.836], [4.912, 2.764, 24.718], [10.161, 2.721, 26.677], [1.414, 10.739, 24.917], [3.164, 1.353, 25.203], [1.411, 8.017, 24.728], [8.17, 4.697, 21.74], [8.599, 2.995, 22.679], [8.416, 9.267, 26.308], [1.091, 5.445, 21.967], [3.163, 10.415, 26.73], [1.411, 2.766, 24.72], [4.913, 4.014, 26.304], [10.166, 10.414, 26.733], [10.162, 7.972, 26.686], [1.192, 8.44, 22.652], [10.164, 6.604, 25.212], [1.43, 2.399, 22.598], [1.413, 4.017, 26.306], [6.666, 1.351, 25.202], [3.163, 6.605, 25.21], [10.139, 10.858, 21.175], [2.132, 9.892, 16.406], [3.24, 1.77, 23.109], [10.074, 1.439, 23.055], [1.854, 2.782, 19.315], [4.788, 6.352, 21.908], [4.965, 2.451, 22.337], [6.664, 5.163, 26.732], [8.949, 2.057, 20.956], [3.293, 0.527, 14.49], [10.617, 1.498, 16.337], [5.006, 4.4, 22.104], [10.164, 5.162, 26.734], [3.693, 0.962, 16.493], [3.162, 5.163, 26.734], [5.301, 2.237, 19.078], [4.081, 5.986, 17.66], [10.29, 5.293, 20.455], [4.492, 4.335, 16.776], [7.744, 2.018, 17.219], [8.239, 4.568, 19.271], [5.502, 3.658, 18.048], [7.197, 10.182, 16.625], [1.832, 9.465, 19.301], [0.54, 4.71, 11.721], [8.583, 4.321, 11.407], [6.831, 8.34, 14.408], [6.29, 8.78, 16.044], [5.74, 1.509, 15.679], [6.504, 7.681, 17.353], [7.135, 1.177, 16.103], [1.942, 7.006, 18.433], [10.532, 3.99, 22.862], [10.388, 8.33, 18.551], [3.366, 6.039, 20.233], [9.851, 3.822, 12.213], [5.246, 10.965, 21.563], [5.791, 7.92, 19.045], [2.377, 4.553, 18.496], [3.022, 5.898, 18.776], [5.822, 6.605, 20.122], [2.037, 9.889, 14.635], [8.746, 5.367, 20.462], [8.401, 6.857, 20.642], [6.398, 9.321, 20.022], [4.037, 2.501, 20.208], [7.085, 9.384, 22.352], [9.838, 9.676, 16.193], [4.93, 0.881, 18.13], [8.146, 1.143, 14.909], [2.382, 8.437, 14.089], [5.395, 4.775, 15.572], [9.861, 11.044, 15.234], [6.739, 2.124, 19.872], [5.812, 9.577, 21.482], [9.676, 3.733, 13.652], [1.172, 8.085, 19.304]]}, "run_times": ["melt and quench of 2 cells with the learned potential PET-MAD, 64 runs (186 atoms): 2,482 to 6,458 s each on 4 vCPUs (AMD EPYC, Intel Xeon).", "r²SCAN relaxation, 127 runs (186 atoms): 178 to 1,046 s each on 16 vCPUs (AMD EPYC, Intel Xeon).", "HSE06 single point, 4 runs (186 atoms): 775 to 1,343 s each on 16 vCPUs (AMD EPYC, Intel Xeon)."]}